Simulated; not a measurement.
{"material": "amorphous SiO₂/largely crystalline HfO₂ with an oxide layer of 75% Nb and 25% Al", "family": "dipole layers between amorphous silica and largely crystalline hafnia", "design": {"dopant": "Nb", "codopant": "Al", "share": 25}, "added_cations_1e14_per_cm2": {"Al": 1.81, "Nb": 5.44}, "method": "Learned potentials made this structure. NEP89 quenched the two films, and PET-MAD relaxed them, and then, with every mass set to 25 u, melted the middle of the stack at 5000 K, held it at 3200 K for 4.5 ps, cooled it to 1400 K in 9 ps and then to 100 K, and relaxed it. r²SCAN at 500 eV (PAW, Γ point, dipole correction) then relaxed it for up to 12 steps, towards 0.12 eV/Å. Atoms tagged 0 stayed where the potentials put them, and those tagged 2 moved as one body. The undoped stacks' and crystalline oxides' values were calculated beforehand in the DFT code, with the same PAW files. A threshold shift is the vacuum step of a blank, which is the same stack with a layer of HfO₂, less this stack's.", "check_against_measurements": "This method missed its check: for six elements, differences between mean shifts were 0.32 V off, where 0.25 was allowed and predicting no change gives 0.44. That supports a large change's direction, and not its size. The other quantities are unchecked. Measured with Al alone, in other stacks: +40 mV for each 10¹⁴/cm² (Suarez-Segovia et al., IEEE Electron Device Letters), and +0.12 V for 0.56 nm of its oxide (Zheng et al., IEEE Transactions on Electron Devices, 2022). No measured shift was compared for Nb.", "limits": "There is no silicon channel, gate metal or fixed charge, and the layer was put at the interface by hand. The potentials have no explicit long-range electrostatics. PET-MAD's energies favour large dipoles more than r²SCAN's do, so it probably exaggerates differences between layers. The slab's free faces can set its gap. The melt's height is fixed by an assumed volume for each oxide, which the added thickness mostly repeats.", "note": "This is one small glass. Its step scatters from glass to glass by 0.6 to 1.2 V, depending on the layer, so only the mean of many is a prediction. A state's shares are as the DFT code divides it among the atoms, and another division would give other shares.", "zero_of_the_shifts": "The blank only adds HfO₂ to HfO₂, which should shift nothing, yet its vacuum step lies 0.26 ± 0.05 V from that of the stack with no layer, for an unknown cause. So the zero of these shifts is unsure by about that much, and those from the blank were mostly more negative than the measured ones. This layer's mean shift is negative from the blank and positive from the stack with no layer, so the calculation doesn't show which way it moves a threshold.", "threshold_shift_of_all_cells_V": {"mean": -0.023, "standard_error": 0.067, "cells": 127, "mean_from_the_stack_with_no_layer": 0.238}, "r2SCAN": {"vacuum_step_hafnia_less_silica_eV": -1.653, "slab_gap_eV": 2.759, "highest_filled_state_shares": {"O": 0.94, "Si": 0.04, "Hf": 0.0, "Al": 0.0, "Nb": 0.01}, "lowest_empty_state_shares": {"O": 0.33, "Si": 0.01, "Hf": 0.04, "Al": 0.0, "Nb": 0.62}, "threshold_shift_V": 0.068, "largest_force_left_eV_per_angstrom": 1.195, "dopants": {"Al": {"effective_coordination_number": 3.94, "oxygen_bond_angstrom": 1.754, "share_of_its_oxygens_on_Si": 0.38, "share_of_its_oxygens_on_Hf": 0.38}, "Nb": {"effective_coordination_number": 4.39, "oxygen_bond_angstrom": 1.898, "share_of_its_oxygens_on_Si": 0.15, "share_of_its_oxygens_on_Hf": 0.69}}, "Si_O_Si_bridges": 42, "oxygens_on_one_Si": 12, "O_O_bonds": 0}, "structure_from_the_learned_potentials": {"cell_angstrom": [10.5, 10.5, 30.0], "elements": "O O Si O O O O Si O O O Si O O O Si O Si Si O O O O O O O Si O Si Si O O O Si O O Si O Si O Si O O O O Si O O Si O Si O O O O Si O O Si O O Si Si O O Si Si O Si Si O O O Hf O Hf O Hf Hf Hf Hf Hf O O O O O Hf O O O O O O O Hf O Hf O Hf O Hf O O Hf O Hf O Hf O O O Hf O O O O Hf O O O O O Hf O Hf Hf O O O Hf O Hf O O O O Hf O Hf O O O O Al O Nb O O O Nb O O O O O O O O Nb Al O Nb O Nb O Nb O O O", "tags": "01110110011110011111010011011001010100000110011000001100011110110000110111122212122222121112121122212221112212111122212212121121121111112222212111111111111111111111111111", "positions_angstrom": [[8.967, 6.445, 8.536], [4.769, 8.872, 15.212], [2.313, 2.975, 12.03], [5.13, 6.776, 10.069], [9.405, 0.626, 8.422], [6.78, 5.313, 11.523], [9.323, 4.99, 10.698], [9.169, 3.607, 6.667], [5.308, 5.463, 5.708], [5.722, 3.093, 13.308], [8.34, 10.492, 10.937], [8.369, 10.373, 12.572], [3.283, 7.932, 12.199], [7.286, 8.563, 8.299], [1.901, 3.538, 7.948], [10.162, 7.94, 18.509], [0.354, 0.461, 10.587], [2.054, 4.384, 9.333], [9.558, 10.364, 9.837], [2.771, 9.492, 10.028], [4.008, 9.13, 7.788], [3.648, 4.716, 9.494], [6.119, 5.39, 8.14], [0.86, 5.498, 9.209], [1.379, 10.061, 16.123], [4.5, 10.278, 11.763], [3.455, 10.267, 8.784], [8.129, 3.169, 12.11], [3.12, 9.387, 11.609], [6.698, 5.622, 6.589], [3.082, 10.198, 5.626], [9.906, 0.158, 13.045], [2.336, 0.606, 7.96], [0.699, 0.553, 12.174], [7.866, 4.524, 6.242], [1.926, 10.066, 12.487], [9.377, 0.523, 6.795], [7.292, 7.122, 6.233], [1.704, 3.716, 6.346], [3.676, 7.601, 5.493], [1.979, 0.696, 6.365], [10.283, 9.5, 18.652], [5.829, 7.547, 12.551], [3.804, 6.419, 7.672], [4.608, 0.813, 9.306], [5.27, 4.131, 14.433], [6.125, 1.835, 11.084], [8.884, 2.026, 6.342], [8.414, 7.812, 9.21], [9.402, 3.874, 8.252], [4.685, 5.792, 8.864], [0.396, 0.261, 6.217], [1.67, 3.708, 10.743], [1.115, 2.039, 12.589], [2.661, 4.949, 5.783], [9.754, 5.168, 9.157], [0.123, 4.007, 5.984], [5.626, 7.955, 18.09], [6.828, 2.288, 12.446], [2.76, 3.821, 13.315], [7.65, 7.528, 10.601], [7.172, 8.71, 6.665], [8.25, 4.744, 11.837], [3.537, 2.134, 11.404], [8.358, 9.813, 6.296], [4.127, 9.036, 6.172], [3.829, 6.07, 6.09], [2.122, 2.226, 5.789], [6.297, 6.861, 11.205], [4.693, 1.147, 10.895], [5.762, 9.239, 5.999], [9.681, 8.78, 9.484], [9.306, 5.276, 16.325], [5.477, 3.165, 17.371], [4.145, 9.35, 20.875], [3.969, 9.276, 22.973], [0.467, 5.395, 24.452], [2.216, 1.439, 24.076], [0.617, 4.984, 17.426], [7.464, 4.032, 22.983], [5.477, 1.071, 20.527], [2.217, 6.692, 24.081], [9.207, 5.442, 22.501], [7.469, 7.84, 24.507], [9.205, 0.191, 22.489], [0.467, 7.837, 24.503], [7.295, 7.061, 15.257], [0.466, 4.029, 22.978], [0.53, 9.732, 20.95], [7.312, 9.749, 16.042], [7.095, 6.674, 20.242], [5.72, 8.161, 22.692], [5.847, 2.82, 19.441], [2.216, 5.441, 22.497], [4.546, 6.638, 19.956], [1.427, 6.119, 20.571], [7.464, 2.587, 24.505], [7.466, 9.278, 22.973], [9.213, 2.915, 22.689], [8.187, 2.839, 19.576], [9.216, 8.162, 22.689], [0.465, 9.277, 22.974], [7.461, 0.145, 24.447], [5.755, 1.205, 16.776], [5.585, 4.893, 20.33], [1.941, 2.091, 15.642], [9.212, 1.441, 24.075], [5.715, 2.915, 22.691], [5.204, 9.631, 16.947], [5.718, 5.444, 22.499], [3.638, 6.465, 16.795], [9.773, 8.254, 15.069], [9.204, 0.014, 20.333], [8.128, 0.252, 18.472], [3.968, 0.142, 24.446], [2.218, 2.912, 22.686], [0.467, 2.585, 24.498], [5.853, 8.424, 20.09], [5.714, 0.192, 22.487], [3.967, 7.836, 24.503], [7.494, 1.368, 20.756], [2.217, 8.162, 22.689], [7.443, 4.2, 20.865], [5.718, 6.691, 24.085], [9.216, 4.652, 18.836], [2.314, 10.003, 20.058], [5.714, 1.438, 24.076], [2.118, 5.5, 18.817], [3.845, 4.08, 20.849], [0.458, 0.144, 24.446], [4.303, 7.494, 13.838], [7.524, 9.245, 20.84], [2.404, 2.989, 19.605], [0.904, 3.099, 17.936], [0.943, 4.162, 20.714], [3.693, 3.308, 18.15], [7.463, 5.395, 24.463], [9.215, 6.692, 24.085], [3.963, 2.584, 24.505], [3.967, 4.028, 22.98], [2.214, 0.189, 22.493], [8.652, 7.549, 17.901], [3.966, 5.394, 24.455], [0.705, 7.301, 17.35], [8.04, 8.623, 14.882], [4.811, 5.584, 14.052], [1.002, 8.321, 15.667], [9.67, 1.254, 16.315], [3.389, 9.176, 17.873], [8.75, 5.347, 13.301], [8.061, 5.451, 15.038], [1.513, 4.808, 15.782], [10.206, 6.913, 19.785], [7.92, 9.014, 13.233], [2.161, 7.921, 19.733], [7.642, 2.748, 17.552], [1.862, 0.928, 18.634], [2.229, 7.613, 14.595], [6.641, 4.209, 15.427], [7.881, 0.926, 16.887], [2.54, 3.643, 15.027], [6.387, 5.054, 18.259], [7.972, 6.018, 18.764], [3.448, 1.409, 20.425], [0.986, 1.309, 16.95], [7.398, 1.013, 13.248], [3.574, 7.28, 18.326], [5.651, 10.274, 19.081], [4.275, 3.5, 15.556], [9.849, 1.801, 19.826]]}, "structure_after_r2SCAN": {"cell_angstrom": [10.5, 10.5, 30.0], "elements": "O O Si O O O O Si O O O Si O O O Si O Si Si O O O O O O O Si O Si Si O O O Si O O Si O Si O Si O O O O Si O O Si O Si O O O O Si O O Si O O Si Si O O Si Si O Si Si O O O Hf O Hf O Hf Hf Hf Hf Hf O O O O O Hf O O O O O O O Hf O Hf O Hf O Hf O O Hf O Hf O Hf O O O Hf O O O O Hf O O O O O Hf O Hf Hf O O O Hf O Hf O O O O Hf O Hf O O O O Al O Nb O O O Nb O O O O O O O O Nb Al O Nb O Nb O Nb O O O", "tags": "01110110011110011111010011011001010100000110011000001100011110110000110111122212122222121112121122212221112212111122212212121121121111112222212111111111111111111111111111", "positions_angstrom": [[8.967, 6.445, 8.536], [4.801, 8.623, 15.274], [2.365, 2.925, 12.01], [5.161, 6.744, 10.083], [9.405, 0.626, 8.422], [6.842, 5.218, 11.457], [9.375, 4.964, 10.706], [9.169, 3.607, 6.667], [5.308, 5.463, 5.708], [5.895, 3.073, 13.303], [8.391, 10.406, 10.985], [8.455, 10.275, 12.62], [3.382, 7.863, 12.122], [7.286, 8.563, 8.299], [1.901, 3.538, 7.948], [10.145, 7.394, 18.536], [0.379, 0.43, 10.582], [2.054, 4.384, 9.335], [9.577, 10.348, 9.834], [2.796, 9.487, 10.031], [4.008, 9.13, 7.788], [3.646, 4.722, 9.492], [6.119, 5.39, 8.14], [0.86, 5.498, 9.209], [1.729, 9.547, 16.314], [4.557, 10.226, 11.763], [3.455, 10.267, 8.784], [8.209, 3.027, 11.979], [3.18, 9.334, 11.6], [6.698, 5.622, 6.589], [3.082, 10.198, 5.626], [9.979, 0.116, 13.06], [2.336, 0.606, 7.96], [0.756, 0.502, 12.162], [7.866, 4.524, 6.242], [1.986, 10.019, 12.47], [9.377, 0.523, 6.795], [7.292, 7.122, 6.233], [1.704, 3.716, 6.346], [3.676, 7.601, 5.493], [1.979, 0.696, 6.365], [10.201, 8.947, 18.679], [5.916, 7.395, 12.586], [3.804, 6.419, 7.672], [4.608, 0.813, 9.306], [5.366, 3.998, 14.491], [6.169, 1.735, 11.098], [8.884, 2.026, 6.342], [8.414, 7.812, 9.21], [9.402, 3.874, 8.252], [4.685, 5.792, 8.864], [0.396, 0.261, 6.217], [1.708, 3.699, 10.755], [1.166, 1.992, 12.571], [2.661, 4.949, 5.783], [9.754, 5.168, 9.157], [0.123, 4.007, 5.984], [5.607, 7.478, 18.025], [6.92, 2.18, 12.428], [2.864, 3.686, 13.324], [7.674, 7.512, 10.61], [7.172, 8.71, 6.665], [8.292, 4.621, 11.809], [3.572, 2.081, 11.373], [8.358, 9.813, 6.296], [4.127, 9.036, 6.172], [3.829, 6.07, 6.09], [2.122, 2.226, 5.789], [6.354, 6.772, 11.193], [4.726, 1.089, 10.894], [5.762, 9.239, 5.999], [9.691, 8.771, 9.458], [9.555, 4.788, 16.223], [5.75, 2.804, 17.311], [4.45, 8.811, 20.852], [4.257, 8.728, 22.945], [0.756, 4.847, 24.425], [2.504, 0.892, 24.048], [0.797, 4.543, 17.434], [7.753, 3.484, 22.955], [5.844, 0.578, 20.504], [2.506, 6.144, 24.053], [9.496, 4.895, 22.473], [7.758, 7.292, 24.48], [9.493, -0.356, 22.462], [0.755, 7.29, 24.475], [7.589, 6.811, 15.313], [0.755, 3.481, 22.95], [0.805, 9.252, 20.905], [7.492, 9.373, 16.16], [7.197, 6.173, 20.456], [6.008, 7.614, 22.664], [6.183, 2.277, 19.343], [2.504, 4.894, 22.469], [4.706, 6.105, 19.915], [1.657, 5.616, 20.577], [7.753, 2.039, 24.477], [7.755, 8.73, 22.945], [9.502, 2.368, 22.661], [8.479, 2.26, 19.45], [9.504, 7.614, 22.661], [0.754, 8.729, 22.946], [7.75, -0.403, 24.419], [5.928, 0.844, 16.783], [5.784, 4.417, 20.302], [2.156, 1.66, 15.561], [9.501, 0.894, 24.047], [6.004, 2.368, 22.663], [5.388, 9.288, 17.001], [6.007, 4.896, 22.471], [3.079, 6.748, 16.682], [10.057, 8.065, 15.251], [9.474, -0.459, 20.348], [8.366, 0.204, 18.504], [4.257, -0.406, 24.418], [2.507, 2.365, 22.658], [0.756, 2.038, 24.47], [6.102, 7.894, 20.032], [6.002, -0.355, 22.459], [4.256, 7.289, 24.475], [7.797, 0.953, 20.859], [2.506, 7.615, 22.661], [7.78, 3.754, 20.726], [6.007, 6.143, 24.058], [9.558, 3.996, 18.792], [2.64, 9.614, 20.079], [6.003, 0.89, 24.048], [2.33, 5.134, 18.792], [4.108, 3.534, 20.861], [0.747, -0.403, 24.418], [4.339, 7.35, 13.791], [7.772, 8.766, 20.806], [2.685, 2.486, 19.566], [1.244, 2.641, 17.876], [1.246, 3.672, 20.678], [4.014, 3.009, 18.21], [7.752, 4.848, 24.435], [9.504, 6.145, 24.057], [4.252, 2.037, 24.477], [4.255, 3.481, 22.952], [2.502, -0.358, 22.465], [8.605, 6.925, 18.146], [4.255, 4.847, 24.427], [0.608, 6.75, 17.383], [8.34, 8.358, 14.943], [4.882, 5.468, 14.214], [1.326, 7.813, 15.765], [9.952, 0.752, 16.312], [3.614, 8.967, 18.197], [8.766, 5.113, 13.314], [8.223, 5.153, 15.098], [1.732, 4.414, 15.817], [10.352, 6.346, 19.823], [8.088, 8.916, 13.348], [2.344, 7.485, 19.765], [7.893, 2.435, 17.315], [2.07, 0.525, 18.684], [2.242, 7.324, 14.318], [6.704, 4.029, 15.53], [8.107, 0.61, 16.81], [2.692, 3.263, 14.994], [6.736, 4.627, 18.375], [8.318, 5.366, 19.175], [3.795, 0.917, 20.39], [1.268, 0.858, 16.917], [7.468, 0.921, 13.285], [3.633, 6.988, 18.399], [6.038, 9.775, 19.057], [4.416, 3.201, 15.54], [10.163, 1.326, 19.87]]}, "run_times": ["melt and quench of 2 cells with the learned potential PET-MAD, 64 runs (170 atoms): 2,141 to 6,332 s each on 4 vCPUs (AMD EPYC, Intel Xeon).", "r²SCAN relaxation, 128 runs (170 atoms): 119 to 1,205 s each on 16 vCPUs (AMD EPYC, Intel Xeon).", "HSE06 single point, 4 runs (170 atoms): 407 to 812 s each on 16 vCPUs (AMD EPYC)."]}